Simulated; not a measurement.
{"formula": "GaNbO4", "space_group": "C2/m", "property": "dielectric response", "method": {"name": "r²SCAN perturbation theory, at 0 K", "program": "dft", "known_error": "In our tests against measurements, in r²SCAN, electronic permittivities under 5, in transition metals' compounds, were typically 10% off (4 crystals), and static ones under 20 were 4% off (85, mostly measured at room temperature)."}, "notes": ["The indices and the reflectance, at normal incidence, hold well below the gap and above the vibrations, and the polarisability is by Clausius and Mossotti's relation. A single permittivity is a mean over directions, and the single index and the reflectance follow from the mean electronic permittivity. The principal indices are listed lowest first, and the birefringence is their spread.", "Tensors have x along a and y in the plane of a and b, and a Born tensor is that of the atom at its site's listed position, with a row for each direction of the field. An element's sites are numbered in the structure's order.", "The listed frequencies are harmonic, at Γ and transverse, with each degenerate set given once. Stability away from Γ wasn't calculated.", "The remaining notes are on the crystal's structure and ground state.", "In a wide-gap oxide of Ti, V, Nb, Ta, Mo or W, the gap in r²SCAN is typically 0 to 15% below the measured edge of absorption, by our tests."], "structure": {"cell": {"a": 12.491, "b": 3.795, "c": 6.622, "beta": 107.9}, "sites": [["Ga", "4i", 0.1976, 0, 0.316], ["Nb", "4i", 0.1035, 0, 0.7323], ["O", "4i", 0.0543, 0, 0.3649], ["O", "4i", 0.1379, 0, 0.0162], ["O", "4i", 0.259, 0, 0.6454], ["O", "4i", 0.3621, 0, 0.2979]], "relaxed_in": "r²SCAN", "starting_structure": "a measured one from the Crystallography Open Database"}, "values": {"static_permittivity": 15.1, "electronic_permittivity": 4.22, "ionic_permittivity": 10.9, "refractive_index": 2.05, "principal_refractive_indices": [1.986, 2.064, 2.108], "birefringence": 0.122, "reflectance_below_the_gap": 0.119, "electronic_polarisability_Å3_per_formula_unit": 9.22, "static_permittivity_tensor": [[13.9, 0, 1.4], [0, 18.8, 0], [1.4, 0, 12.6]], "electronic_permittivity_tensor": [[4.04, 0, 0.14], [0, 4.44, 0], [0.14, 0, 4.16]], "born_charges_e": [{"site": "Ga", "mean": 3.75, "tensor": [[3.99, 0, -0.38], [0, 3.23, 0], [0.07, 0, 4.02]]}, {"site": "Nb", "mean": 5.82, "tensor": [[4.92, 0, 0.9], [0, 7.08, 0], [0.4, 0, 5.46]]}, {"site": "O1", "mean": -2.35, "tensor": [[-3.72, 0, -0.82], [0, -1.08, 0], [-0.73, 0, -2.24]]}, {"site": "O2", "mean": -2.12, "tensor": [[-0.97, 0, -0.2], [0, -1.14, 0], [0.04, 0, -4.25]]}, {"site": "O3", "mean": -2.35, "tensor": [[-2.52, 0, 0.43], [0, -2.55, 0], [0.2, 0, -2.0]]}, {"site": "O4", "mean": -2.75, "tensor": [[-1.71, 0, 0.07], [0, -5.54, 0], [0.03, 0, -1.0]]}], "infrared_active_frequencies_cm-1": [160, 226, 239, 255, 271, 282, 299, 346, 371, 436, 484, 487, 645, 790, 919], "permittivity_that_each_adds": [0.27, 0.69, 1.61, 0.88, 1.7, 0.34, 0.42, 0.22, 1.4, 0.75, 0.13, 1.71, 0.24, 0.31, 0.22], "other_optical_frequencies_cm-1": [111, 142, 156, 178, 189, 241, 266, 274, 301, 345, 410, 434, 462, 490, 529, 694, 769, 910], "highest_polar_longitudinal_frequency_cm-1": 1018}, "ground_state": {"method": "r²SCAN", "program": "dft", "energy_above_hull_meV_per_atom": 0, "magnetic_order": "none"}, "notes_on_the_results": {"notes": ["Of the 10.9 that the ions add to the mean permittivity, 1.71 comes from the vibration at 487 cm⁻¹ (kinetic energy 91% O), 1.70 from that at 271 cm⁻¹ (86% O and 10% Nb) and 1.61 from that at 239 cm⁻¹ (61% O and 37% Ga). The lowest vibration that adds 0.1 or more is at 160 cm⁻¹ (53% Ga and 42% Nb), and adds 0.27. The polar vibrations' mean frequency, weighted by what each adds and taken over inverse squares, is 298 cm⁻¹.", "The lowest optical vibration's kinetic energy is 82% Nb and 10% O, and the highest one's 94% O.", "The structure's symmetry forbids piezoelectricity.", "The remaining notes are on the crystal's structure and ground state.", "The crystal's relaxation began in space group C2 with 12 atoms in the primitive cell, and ended within 0.03 Å of the higher symmetry of space group C2/m."]}, "run_times": {"this_property": ["r²SCAN DFPT Γ-point phonons, permittivity and Born charges with their ground state (12 atoms, 72 k-points, 288-point k-mesh for the field's response in a reduced basis): 9.7 min on 16 vCPUs (Intel Xeon)."]}}